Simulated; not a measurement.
{"formula": "YMgTl", "space_group": "P-62m", "property": "optical response and colour of a metal", "method": {"name": "r²SCAN", "program": "dft", "known_error": "In our tests on 21 metals, its reflectance near 633 nm missed the measured one by 4 percentage points in the median, but by 19 to 28 in copper, TiN and AuAl₂, and in an earlier test by 38 in VN."}, "notes": ["The spectrum is that of independent particles, without local fields or spin–orbit coupling. The free electrons' damping isn't calculated, but taken as 0.1 eV. The transitions between bands are smeared by 0.1 eV, and their lifetimes, which would smooth peaks and dips, are left out.", "A reflectance is a flat surface's at normal incidence, and the colour is that of its mirror reflection in daylight. They and ε are means over polarisations. The film is free-standing and has that mean ε, and the sunlight is AM1.5G. The sphere is far smaller than the wavelength, and a value for a range is a mean over photon energy."], "caution": "Some of these results are doubtful; see the notes after them.", "values": {"unscreened_plasma_energy_of_free_electrons_eV": null, "polarisation_of_plasmon_and_onset": "none, as they are those of the mean ε", "lowest_plasmon_eV": null, "interband_onset_eV": null, "reflectance_percent": {"450 nm": 56, "550 nm": 59, "633 nm": 59, "650 nm": 59}, "permittivity_at_633_nm": {"ε1": 0.39, "ε2": 28}, "interband_ε2": {"0.5 eV": 21, "0.75 eV": 26, "1 eV": 40, "1.25 eV": 39, "1.5 eV": 33, "2 eV": 28, "3 eV": 14, "5 eV": 7.2}, "colour_CIELAB": {"L*": 82, "a*": -2, "b*": 3, "C*": 3}, "sunlight_absorbed_by_an_opaque_piece_percent": 42, "daylight_through_a_10_nm_film_percent": 18, "width_of_hyperbolic_range_eV": 0.0, "absorption_of_a_small_sphere_in_water_um2_per_um3": {"400 to 700 nm": 14, "700 to 1350 nm": 3.5}, "mean_interband_ε2_from_800_to_2500_nm": 33}, "structure": {"cell": {"a": 7.539, "c": 4.63}, "sites": [["Y", "3f", 0.429, 0, 0], ["Mg", "3g", 0.7571, 0, 0.5], ["Tl", "1a", 0, 0, 0], ["Tl", "2d", "1/3", "2/3", 0.5]], "relaxed_in": "r²SCAN", "starting_structure": "a measured one from the Crystallography Open Database"}, "ground_state": {"method": "r²SCAN", "program": "dft", "energy_above_hull_meV_per_atom": 0, "magnetic_order": "none"}, "notes_on_the_results": {"notes": ["In this method it is a semimetal, whose few free carriers depend on how the Fermi level is smeared. Their plasma energy comes out about 1.4 eV (1.1 across c and 1.9 along c), which is too rough to count as a value, and the plasmon gets none either.", "Up to 8 eV, the mean ε₂ of the transitions between bands has a local peak of 43 at 1.1 eV. It is already over 1 at 0.3 eV, the lowest energy that is looked at, so no onset is given.", "At 633 nm, by axis, ε is 0.66 + 30i across c and −0.15 + 25i along c.", "The absorption of a small sphere of it in water has no strong, clear peak between 0.5 and 5 eV, but rises to 75 μm² per μm³ by 5 eV. The sphere's plasmon needs ε₁ near −3.5 and a small ε₂.", "From 2.02 eV to 2.27 eV, ε₁ is negative for one polarisation and positive for another. But to count as hyperbolic it has to be larger in size than ε₂ in both, and no such range is 0.05 eV wide. Within that stretch it comes nearest at 2.16 eV, where ε is −4.8 + 27i across c and 1.4 + 22i along c."]}, "run_times": {"this_property": ["r²SCAN single point with independent-particle optics (9 atoms, 360 k-points, 79 empty bands): 39 min on 4 vCPUs (AMD EPYC)."]}}